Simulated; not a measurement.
{"material": "amorphous As₂₁S₇₉", "nominal_atomic_percent": {"As": 21.0, "S": 79.0}, "how_its_cells_were_made": "A learned potential (a NEP) cooled 6 melts of about 100 atoms (starting temperature 1200 K) at 0.7 K/ps, under 0.3 GPa, and another, PET-MAD, annealed them. VASP, in r²SCAN+rVV10 without spin, then relaxed each glass's atoms and volume at 0 K. The melts were cooled under a load, which was chosen to bring six trial glasses near their measured densities. So fast a quench leaves more disorder than a real glass has, and the composition may really crystallise or unmix.", "cell": "Number 3 of 6. One cell's values scatter about the glass's.", "atoms_in_the_cell": {"As": 22, "S": 81}, "structure": {"method": "A learned potential's quench, last relaxed in r²SCAN+rVV10 by our DFT code.", "cubic_cell_side_angstrom": 14.037, "positions_angstrom": {"As": [[8.9, 12.45, 0.21], [5.49, 6.12, 1.33], [2.55, 2.11, 2.65], [0.49, 8.77, 4.11], [3.9, 8.66, 7.6], [13.5, 12.21, 3.2], [10.12, 8.37, 12.4], [0.33, 11.46, 9.79], [0.44, 5.4, 8.26], [1.11, 12.18, 13.2], [2.72, 0.4, 7.39], [10.95, 2.68, 12.67], [9.34, 4.33, 6.62], [4.6, 9.12, 12.13], [8.92, 5.24, 14.02], [7.58, 1.85, 1.86], [11.19, 2.7, 3.11], [13.78, 0.44, 8.21], [12.55, 5.51, 5.64], [3.72, 13.46, 4.61], [0.79, 1.76, 13.89], [10.55, 10.45, 2.97]], "S": [[13.64, 4.81, 1.46], [4.86, 1.04, 10.37], [0.98, 13.09, 6.82], [3.07, 3.61, 6.25], [5.08, 6.69, 7.82], [6.35, 7.98, 3.87], [13.32, 7.09, 13.15], [8.19, 12.16, 9.23], [9.33, 10.99, 5.99], [11.46, 3.26, 10.5], [7.21, 2.6, 8.69], [10.16, 9.18, 6.57], [5.76, 12.71, 5.32], [7.53, 1.05, 13.73], [5.75, 9.83, 6.89], [12.35, 6.02, 7.85], [8.87, 1.56, 9.35], [0.83, 9.4, 1.92], [3.05, 11.98, 3.01], [9.03, 3.83, 12.22], [10.37, 5.67, 5.13], [13.89, 10.82, 11.92], [4.1, 9.42, 0.28], [11.72, 7.98, 0.01], [0.17, 0.11, 12.49], [10.92, 13.22, 13.44], [3.08, 12.43, 11.97], [8.29, 7.97, 9.09], [4.32, 3.16, 7.67], [0.48, 8.84, 7.77], [3.45, 10.76, 10.91], [1.72, 0.43, 1.45], [4.52, 1.12, 3.36], [9.68, 2.34, 1.27], [11.29, 12.6, 3.04], [9.26, 6.35, 9.92], [9.58, 10.37, 0.93], [5.45, 10.68, 1.21], [11.9, 4.95, 2.49], [6.48, 6.09, 4.62], [13.5, 10.61, 4.88], [13.47, 2.9, 10.35], [11.02, 2.82, 7.04], [9.14, 13.8, 8.4], [1.34, 7.42, 8.98], [0.31, 4.76, 10.45], [7.86, 13.81, 2.91], [3.25, 3.41, 0.81], [7.97, 11.39, 12.38], [6.02, 13.71, 11.39], [5.29, 11.83, 7.12], [3.64, 5.28, 10.36], [9.25, 11.32, 10.78], [1.79, 2.03, 5.96], [13.08, 9.82, 8.84], [8.63, 7.91, 7.06], [12.73, 13.03, 9.55], [4.3, 12.37, 1.43], [8.59, 10.75, 4.1], [11.01, 6.98, 10.77], [1.7, 0.92, 9.33], [2.93, 2.31, 13.16], [7.65, 1.51, 5.67], [3.15, 7.54, 5.72], [6.74, 4.61, 0.17], [12.55, 3.22, 5.75], [5.72, 0.04, 13.38], [10.43, 0.49, 11.97], [7.12, 7.59, 2.0], [2.69, 7.86, 12.13], [5.41, 6.29, 9.78], [13.17, 5.05, 13.5], [7.95, 3.4, 4.97], [3.41, 5.95, 12.27], [2.76, 9.0, 4.34], [12.8, 1.55, 2.42], [13.3, 10.62, 1.54], [8.94, 0.33, 4.58], [8.3, 7.22, 13.02], [5.99, 2.76, 10.33], [5.09, 5.16, 3.4]]}}, "density": {"method": "The volume that VASP's r²SCAN+rVV10 gave after the learned potential's quench.", "known_error": "It was about 4% under the measured density in 32 chalcogenide glasses and films.", "g_per_cm3": 2.55}, "thermal_conductivity": {"method": "Calculated by the harmonic theory of Allen and Feldman, in r²SCAN+rVV10 without spin, by our plane-wave PAW DFT code. That relaxed the cell's atoms again at its volume, to 0.003 eV/Å, and found its force constants by perturbation theory, at 300 eV and Γ. They were interpolated to 4×4×4 wavevectors. The long-ranged forces of the Born charges are left out in this cell, where the filled and empty levels at that k-point, which may be a defect's, lie within 0.5 eV, and the levels there are smeared by 0.05 eV. A mode's diffusivity sums its couplings to the others by the heat flux, and we gave that sum's delta function a Gaussian's standard deviation of 0.58 meV, which is four spacings of the lower half of the modes. The modes have Bose–Einstein statistics, and the structure is frozen at every temperature. Anharmonicity, the long free paths of sound waves, any electrons' heat and a film's interfaces are left out.", "known_error": "It usually reads low, and it failed its check on changes. For about 35 chalcogenide glasses and films at room temperature, it gave a median of about 0.75 of the measured value, and 0.6 to 1.15 for eight in ten. Most bulk selenides read about 0.7, as did Ge₂Sb₂Te₅, the best-measured film, while one laboratory's films and two Te-rich glasses mostly read high. It followed the changes among bulk Ge–Ga–Se glasses, but among like tellurides it did worse than assuming none. Other temperatures are unchecked, and many such glasses soften or crystallise below 600 K.", "cautions": ["Some of these results are doubtful; see the notes after them."], "at_300_k_w_per_m_k": 0.156, "along_x_y_and_z_at_300_k_w_per_m_k": [0.131, 0.152, 0.185], "by_temperature_w_per_m_k": {"100 K": 0.138, "150 K": 0.148, "200 K": 0.152, "250 K": 0.154, "300 K": 0.156, "400 K": 0.157, "500 K": 0.158, "600 K": 0.158}, "notes_on_the_results": {"cautions": ["In this cell, some interpolated modes away from Γ are imaginary, and are left out."]}}, "run_times": ["r²SCAN+rVV10 relaxation, perturbation theory and Allen–Feldman sums in our DFT code (103 atoms): 580 s on 16 vCPUs (AMD EPYC)."]}